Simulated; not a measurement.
{"formula": "YPd2Ag", "space_group": "Fm-3m", "property": "Bader charges", "method": {"name": "r²SCAN, with Bader's analysis of the density", "program": "our DFT code", "known_error": "In our tests on over 100 crystals, our DFT code's and VASP's mean charges of an element differed by 0.01 e in the median, and by about 0.3 e at most, in perchlorates, where our DFT code's match a calculation with all the electrons."}, "notes": ["A Bader charge is not an oxidation state: in a salt it's usually smaller, and in an alloy it also counts how the atoms share the space.", "Our own script averages the atoms' charges, and gives any maximum of the density on a bond between two like atoms of a non-metal or metalloid to those atoms.", "Electrons between the atoms, as in an electride, count as an atom's unless the density has a maximum there."], "structure": {"cell": {"a": 6.654}, "sites": [["Y", "4a", 0, 0, 0], ["Pd", "8c", 0.25, 0.25, 0.25], ["Ag", "4b", 0.5, 0.5, 0.5]], "relaxed_in": "r²SCAN", "starting_structure": "a calculated one from the Alexandria database"}, "values": {"mean_charges_e": {"Y": 1.77, "Pd": -0.76, "Ag": -0.24}, "mean_basin_volumes_Å3": {"Y": 13.9, "Pd": 20.6, "Ag": 18.6}}, "ground_state": {"method": "r²SCAN", "program": "our DFT code", "energy_above_hull_meV_per_atom": 88, "magnetic_order": "none"}, "run_times": {"this_property": ["Our DFT code, r²SCAN single point with Bader charges (4 atoms, 14×14×14 k-mesh): 13 s on 4 vCPUs (Intel Xeon)."]}}